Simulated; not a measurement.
{"formula": "Fr4CrTe4", "space_group": "I-42m", "property": "magnetocrystalline anisotropy and orbital moments", "method": {"name": "r²SCAN with spin–orbit coupling, in the projected form, by second variation", "program": "dft", "known_error": "Our tests hardly cover such a crystal, and so don't give its error. r²SCAN has no unique form for spins that can tilt. On 60 random magnets with small cells, in the DFT code but with older PAW data and coarser k-meshes, the spin–orbit part in its multicollinear form, which we trust less, differed from the projected form's by a median of 21%, and had the other sign for 6. In the projected form, second variation came within 10% of self-consistent runs for 56 of the 58 of those that had both."}, "notes": ["With so heavy an element, second variation can be a third off a self-consistent result.", "The anisotropy is for 0 K, and includes the dipolar energy. We haven't tested the orbital moments against measurements.", "The remaining notes are on the crystal's structure and ground state.", "Nearly all the compounds of Fr from which the hull is built are copies of like elements' compounds, so a missing competing phase is likelier than usual.", "Without a U, the gap in r²SCAN+rVV10 of a compound with moments on an open d shell can be several times too narrow.", "With spin–orbit coupling a gap in r²SCAN+rVV10 is usually too narrow, so it needn't be nearer the real one than the gap without.", "r²SCAN+rVV10 can choose the wrong magnetic order, or give one to a crystal that really has none."], "caution": "Some of these results are doubtful; see the notes after them.", "values": {"anisotropy_constant_MJ_per_m3": 0.062, "anisotropy_energy_meV_per_magnetic_atom": 0.17, "easy_axis": "[110]", "hard_axis": "c", "direction_is_clear_of_the_known_error": null, "orbital_moments_μB": {"spins along [110]": {"Cr": -0.014, "Te": 0.013}, "spins along [1 −1 0]": {"Cr": -0.014, "Te": 0.013}}}, "structure": {"cell": {"a": 7.632, "c": 15.274}, "sites": [["Fr", "8i", 0.1942, 0.1942, 0.3565], ["Cr", "2a", 0, 0, 0], ["Te", "8i", 0.1913, 0.1913, 0.0987]], "relaxed_in": "r²SCAN+rVV10", "starting_structure": "a guess, made by putting other elements into another crystal's structure, with its cell estimated from like compounds, by learned potentials and a fit to DFT's volumes"}, "ground_state": {"method": "r²SCAN+rVV10", "program": "dft", "energy_above_hull_meV_per_atom": 63, "magnetic_order": "antiferromagnetic"}, "notes_on_the_results": {"notes": ["In the calculated order, spins are opposed in all of the Cr–Cr pairs at 7.63 Å and in half at 9.35 Å. The real crystal's pattern can be another.", "These values may be far off, even in sign, since it is an insulator whose Cr has 2 of one spin's d orbitals, and none of the other's, over 80% full.", "Spin–orbit coupling is added to the collinear state by second variation. In r²SCAN the spin moments within atomic spheres are Cr ±2.53, Te ±0.08 μB. Without spin–orbit coupling, and on a rough k-mesh, the gap is about 1.0 eV.", "The easiest direction comes out as [110]. Spins along [1 −1 0] cost 0.173 meV per magnetic atom more, and along c, the hardest, 0.281. The barrier between the first two is K = 0.062 MJ/m³, to within about 0.008 from the k-points and their smearing. In our tests on insulators semilocal functionals have missed by as much as this K, so which direction is easiest is in some doubt. The order has less symmetry than the crystal, and this is for the domain whose spins are reversed by the shortest step along [1 −1 1] and kept by that along [111].", "In meV per magnetic atom, the energy along [1 −1 0] less that along [110] is made of +0.172 from spin–orbit coupling in second variation and +0.001 from the dipolar fields between the atoms (without a sample's shape). Half the change in each element's spin–orbit energy is Fr +0.102, Cr +0.003, Te +0.066. That splits what two elements cause together equally between them, and would add up to the first part if second order were exact.", "Orbital moments are means over a site's atoms, projected on orthogonalised (Löwdin) atomic orbitals, in second variation, and positive where parallel to the atom's spin.", "The dipolar part is summed over the spin density of the run without spin–orbit coupling. It leaves out each atom's field on itself, taking an atom to be all the points that lie nearest to it.", "In its projected form, r²SCAN sees the spin density only along the direction that is being tested, so a tilt of the spins away from that direction has no exchange field.", "The finest k-mesh has 216 points, with a smearing of 0.05 eV. The directions are compared by their free energies at that smearing. The PAW data and the cutoff, of 528 eV, are the defaults of the DFT code.", "The remaining notes are on the crystal's structure and ground state.", "The ground state's band edges weren't searched for again with spin–orbit coupling, so its gap with that may be too wide."]}, "run_times": {"this_property": ["r²SCAN single point (18 atoms, 3×3×3 k-mesh, spin-polarised): 20 s on 16 vCPUs (Intel Xeon).", "NumPy and SciPy, dipolar sum over the spin density: 14 s on 16 vCPUs (Intel Xeon).", "r²SCAN single point with force-theorem magnetic anisotropy, continued from the converged state (18 atoms, 3×3×3 k-mesh, 6×6×6 k-mesh for the non-self-consistent bands, spin-polarised): 3.1 min on 16 vCPUs (Intel Xeon).", "Together these used 59 vCPU-minutes."]}}